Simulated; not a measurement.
{"what": "The passage of one In atom through monolayer GaS with one S vacancy in the upper face.", "series": ["Metals through monolayer GaS with one S vacancy in the upper face (the metal changes)", "In through openings in monolayer GaS (the opening changes)", "In through sheets with one chalcogen vacancy in the upper face (the sheet changes)"], "method": "Plane-wave PAW DFT in our DFT code, with a smooth cutoff about 360 eV, Gaussian smearing of 0.01 eV, a dipole correction and a search for lower electronic states at each minimum and top. Structures, and every value that names no other method, are from r²SCAN+rVV10 on Γ alone, at its own lattice constant. The values of HSE06+rVV10, rev-vdW-DF2, RPBE are single points at those structures, and not their own minima or saddles. HSE06's rVV10 has our DFT code's own fitted damping. RPBE has no dispersion. Each value under energies includes the change that r²SCAN+rVV10 gave on a Γ-centred 3×3 k-mesh. The periodic cell is neutral, with one guest, and the sheet free-standing, with no substrate, metal film or field. Energies are static, with no zero-point or thermal terms, and with collinear spin and no spin–orbit coupling.", "search": "The learned potential PET-MAD-S 1.6 proposed the structures: it dropped the atom on up to ten spots of each face (or of one, where they're alike) and put it at 16 random places in the sheet, all within 2.7 Å of the defect's middle, and relaxed 11 ways through, of which 3 had their minima relaxed in DFT. The minima and tops given here were then relaxed in r²SCAN+rVV10, with every atom free and the cell fixed, the tops by a climbing elastic band. The atom was also dropped into the widest channel in r²SCAN+rVV10 itself. The path is the lowest over all those hops, which may be joined through copies by symmetry. Hops that looked far lower than the highest weren't climbed. No path was tried on which the atom stays behind in place of one of the sheet's, so a lower route may exist. The landings and the path were chosen on the coarser k-mesh. In choosing the deepest minimum, one more within 0.15 eV of the lowest was also compared on the finer one.", "lab_check": "The barriers are unchecked, as we found no measured one for a metal's passage through a known opening. Against related measurements, mostly on supported sheets or bulk crystals, r²SCAN+rVV10 missed two of our marks. Taking a top under the free atom's energy plus 0.3 eV as passable, it gave 4 of 5 reported outcomes (3 of them inferred with DFT's help), but not the only one that was blocked, Au at bilayer silica. For K on graphene it gave a binding 46% (0.46 eV) stronger, and a height just over 7% lower, than those on graphite, against marks of 25% and 7%. It met our marks on 6 bond lengths in graphene's holes (1.2% off on average; 4 are EXAFS fits of N-doped carbon powders) and on adatoms' sites and magnetism (5 of 6 right, but not Co's site).", "known_errors": "The search can miss a lower path or minimum. A second one, with other random starts and twice the effort, moved 5 of 58 random cases' barriers by over 0.1 eV: one down by 0.4 eV (53%), and four up by 8 to 14%. Another learned potential led DFT to a barrier over 0.1 eV lower in 2 of 27 (by 4 to 5%), and to such a deeper minimum in 1 of 28 (by 7% of its binding). Cells about twice as large moved 10 barriers by 0.05 eV on average (1.5% of their mean, but 45% of the smallest), and their binding energies by up to 7%, though the cases that depend most on the k-mesh weren't among them. In 4 cases VASP, on the same structures, differed by up to 0.02 eV in the barrier (at most 8%) and up to 0.13 eV in the binding energy (29% of that one).", "definitions": "A minimum counts if the guest has pulled none of the sheet's atoms from its place and lies within 3.5 Å of the defect's axis, or else only where no other was found. A landing is the lowest such one that an atom dropped from that side relaxed into, which can lie within the sheet, or at which the proposed paths stopped at over 2.8 Å from the middle on that side, if the way from there has the same top. A barrier is the path's top over that landing, so it leaves out the energy to get away again afterwards. The binding energy is the free atom's and the empty sheet's, less that of the deepest minimum that counts, which needn't lie on the path. A height is over the sheet's middle plane, as that lies about the atom. The solid metal is tetragonal In. An atom is out of its place if it has lost over half of its bonds or, except at a landing, if the guest has taken its site. Such exchanges weren't searched for, and can lie much deeper.", "empty_sheet": {"cell": "Ga32S31", "unstrained_lattice_constant_A": 3.577, "faces_are_alike": false, "widest_straight_channel_radius_to_the_nuclei_A": 1.96, "cell_moment_muB": {"r²SCAN+rVV10": 0.0, "HSE06+rVV10": 0.0, "rev-vdW-DF2": 0.0, "RPBE": 0.0}, "highest_filled_and_lowest_empty_level_from_the_upper_vacuum_eV": {"r²SCAN+rVV10": [-6.12, -4.05], "HSE06+rVV10": [-6.36, -3.89]}, "about": "This is the lowest form that was found from starts near the plain cut. One whose atoms have hopped to other sites could be lower.", "largest_move_as_the_opening_relaxed_A": 0.27}, "free_atom_moment_muB": {"r²SCAN+rVV10": 1.0, "HSE06+rVV10": 1.0, "rev-vdW-DF2": 1.0, "RPBE": 1.0}, "energies": {"barrier_from_above_eV": {"r²SCAN+rVV10": 2.84, "HSE06+rVV10": 2.75, "rev-vdW-DF2": 2.54, "RPBE": 2.74}, "barrier_from_below_eV": {"r²SCAN+rVV10": 2.64, "HSE06+rVV10": 2.53, "rev-vdW-DF2": 2.45, "RPBE": 2.68}, "binding_energy_eV": {"r²SCAN+rVV10": 1.9, "HSE06+rVV10": 1.92, "rev-vdW-DF2": 1.77, "RPBE": 1.21}, "top_over_the_free_atom_eV": {"r²SCAN+rVV10": 0.94, "HSE06+rVV10": 0.84, "rev-vdW-DF2": 0.77, "RPBE": 1.54}, "deepest_minimum_over_the_solid_metal_eV": {"r²SCAN+rVV10": 0.74}, "top_over_the_solid_metal_eV": {"r²SCAN+rVV10": 3.58}, "deepest_minimum_over_an_adatom_on_the_perfect_sheet_eV": {"r²SCAN+rVV10": -1.1, "HSE06+rVV10": -1.08, "rev-vdW-DF2": -0.85, "RPBE": -0.8}, "top_over_an_adatom_on_the_perfect_sheet_eV": {"r²SCAN+rVV10": 1.74, "HSE06+rVV10": 1.67, "rev-vdW-DF2": 1.69, "RPBE": 1.95}}, "agreement": {"barrier_from_above": "The 4 functionals span 0.30 eV (11% of r²SCAN+rVV10's value), and agree on the sign.", "binding_energy": "The 4 functionals span 0.71 eV (37% of r²SCAN+rVV10's value), and agree on the sign.", "top_over_the_free_atom": "The 4 functionals span 0.77 eV (82% of r²SCAN+rVV10's value), and agree on the sign."}, "rates": {"about": "log₁₀ of the passages a second of an atom at the upper landing, by Arrhenius's law with an assumed, and not calculated, attempt frequency of 10¹³ per second. It leaves out getting away on the far side, and the atom's leaving by easier ways.", "at_100_C": {"r²SCAN+rVV10": -25.4, "HSE06+rVV10": -24.1, "rev-vdW-DF2": -21.3, "RPBE": -24.0, "spread_in_decades": 4.1}, "at_400_C": {"r²SCAN+rVV10": -8.3, "HSE06+rVV10": -7.6, "rev-vdW-DF2": -6.0, "RPBE": -7.5, "spread_in_decades": 2.2}}, "landing_from_above": {"height_A": 3.78, "nearest_neighbours_A": {"Ga": [3.02, 3.21, 3.22]}, "guest_hirshfeld_moment_muB": 0.17, "guest_bader_charge_e": 0.46, "largest_move_of_a_sheet_atom_A": 0.23, "cell_moment_muB": {"r²SCAN+rVV10": 1.0, "HSE06+rVV10": 1.0, "rev-vdW-DF2": 1.0, "RPBE": 1.0}, "highest_filled_and_lowest_empty_level_from_the_upper_vacuum_eV": {"r²SCAN+rVV10": [-4.92, -4.21], "HSE06+rVV10": [-5.06, -4.09]}}, "landing_from_below": {"height_A": -4.45, "nearest_neighbours_A": {"S": [2.92, 2.95, 3.0]}, "guest_hirshfeld_moment_muB": 0.0, "guest_bader_charge_e": 0.73, "largest_move_of_a_sheet_atom_A": 0.42, "cell_moment_muB": {"r²SCAN+rVV10": 1.0, "HSE06+rVV10": 1.0, "rev-vdW-DF2": 1.0, "RPBE": 1.0}, "highest_filled_and_lowest_empty_level_from_the_upper_vacuum_eV": {"r²SCAN+rVV10": [-5.05, -4.44], "HSE06+rVV10": [-5.21, -4.33]}}, "top_of_the_path": {"height_A": -0.12, "nearest_neighbours_A": {"S": [2.51], "Ga": [2.53]}, "guest_hirshfeld_moment_muB": 0.1, "guest_bader_charge_e": 0.57, "sheet_bonds_opened": ["Ga–Ga from 2.47 to 3.38 Å", "Ga–S from 2.33 to 4.60 Å", "Ga–S from 2.33 to 3.14 Å", "Ga–S from 2.33 to 3.14 Å"], "largest_move_of_a_sheet_atom_A": 2.19, "cell_moment_muB": {"r²SCAN+rVV10": 1.0, "HSE06+rVV10": 1.0, "rev-vdW-DF2": 1.0, "RPBE": 1.0}, "highest_filled_and_lowest_empty_level_from_the_upper_vacuum_eV": {"r²SCAN+rVV10": [-5.19, -4.74], "HSE06+rVV10": [-5.31, -4.66]}, "energy_of_bending_the_sheet_alone_eV": 4.92}, "path": {"about": "From above to below, in r²SCAN+rVV10, without the finer mesh. Energies count from the landing from above, and the images' include the smearing's entropy.", "steps": [{"minimum_eV": 0.0, "height_A": 3.78, "nearest_neighbours_A": {"Ga": [3.02, 3.21, 3.22]}}, {"hop": "not climbed, as it looked far lower than the highest"}, {"minimum_eV": 0.89, "height_A": 1.82, "nearest_neighbours_A": {"Ga": [2.49, 2.49, 2.59]}}, {"hop": "not climbed, as it looked far lower than the highest"}, {"minimum_eV": 0.36, "height_A": 1.3, "nearest_neighbours_A": {"Ga": [2.61, 2.77, 2.77]}}, {"hop": "climbed", "top_eV": 2.82, "images_height_A": [1.3, 1.27, 1.17, 0.72, 0.25, -0.12, -0.99, -1.33, -1.11], "images_eV": [0.36, 0.44, 0.47, 1.22, 2.24, 2.82, 1.78, 1.21, 0.63], "images_cell_moment_muB": [1.0, 1.0, 1.0, 1.0, 1.0, 1.0, 1.0, 1.0, 1.0]}, {"minimum_eV": 0.63, "height_A": -1.11, "nearest_neighbours_A": {"S": [2.52, 2.52, 2.52], "Ga": [2.63]}}, {"hop": "climbed", "top_eV": 2.28, "images_height_A": [-1.11, -1.37, -2.46, -3.39, -4.46, -4.71, -4.53, -4.55, -4.45], "images_eV": [0.63, 0.87, 2.28, 1.98, 1.57, 0.94, 0.25, 0.2, 0.18], "images_cell_moment_muB": [1.0, 1.0, 1.0, 1.0, 1.0, 1.0, 1.0, 1.0, 1.0]}, {"minimum_eV": 0.18, "height_A": -4.45, "nearest_neighbours_A": {"S": [2.92, 2.95, 3.0]}}], "crosses_this_far_from_the_axis_A": 0.9, "higher_paths_tops_eV": [3.07]}, "structures": {"about": "Cartesian positions in Å, from r²SCAN+rVV10, of the guest and of 24 of the sheet's atoms about its way.", "cell": [[14.308, 0.0, 0.0], [-7.154, 12.391, 0.0], [0.0, 0.0, 19.0]], "empty": ["Ga -1.56 0.90 1.17", "Ga -1.74 1.00 -1.29", "S 0.00 0.00 -2.47", "S -1.74 2.99 2.26", "S -1.79 3.10 -2.29", "Ga 0.00 -1.80 1.17", "Ga 0.00 -2.01 -1.29", "S 1.72 -3.00 2.26", "S 1.79 -3.10 -2.29", "Ga 1.56 0.90 1.17", "Ga 1.74 1.00 -1.29", "S 3.46 0.01 2.26", "S 3.58 0.00 -2.29", "Ga 0.00 4.12 1.22", "Ga 0.00 4.14 -1.22", "S 1.74 2.99 2.26", "S 1.79 3.10 -2.29", "Ga 3.57 -2.06 1.22", "S -3.46 0.01 2.26", "S -3.58 0.00 -2.29", "Ga -3.57 -2.06 1.22", "Ga -3.59 -2.07 -1.22", "S -1.72 -3.00 2.26", "S -1.79 -3.10 -2.29"], "landing_from_above": ["In -0.27 0.15 3.70", "Ga -1.73 0.99 1.19", "Ga -1.79 1.03 -1.27", "S -0.04 0.02 -2.43", "S -1.83 3.09 2.27", "S -1.81 3.12 -2.31", "Ga 0.21 -1.74 1.14", "Ga 0.02 -2.01 -1.29", "S 1.81 -3.06 2.28", "S 1.81 -3.10 -2.31", "Ga 1.62 0.68 1.14", "Ga 1.75 0.99 -1.29", "S 3.56 -0.04 2.28", "S 3.59 -0.02 -2.31", "Ga -0.02 4.08 1.21", "Ga -0.01 4.12 -1.22", "S 1.68 2.86 2.23", "S 1.78 3.09 -2.29", "Ga 3.65 -2.10 1.23", "S -3.60 0.04 2.27", "S -3.61 0.01 -2.31", "Ga -3.54 -2.03 1.22", "Ga -3.58 -2.05 -1.22", "S -1.64 -2.89 2.24", "S -1.79 -3.09 -2.29"], "landing_from_below": ["In -1.86 -0.97 -4.41", "Ga -1.21 0.70 1.29", "Ga -1.66 1.01 -1.10", "S 0.04 -0.04 -2.40", "S -1.70 2.96 2.26", "S -1.76 3.05 -2.25", "Ga -0.20 -1.83 1.26", "Ga 0.03 -2.07 -1.19", "S 1.66 -2.98 2.24", "S 1.79 -3.12 -2.33", "Ga 1.52 1.10 1.18", "Ga 1.85 1.07 -1.29", "S 3.41 0.06 2.21", "S 3.61 0.00 -2.37", "Ga -0.01 4.14 1.24", "Ga 0.02 4.14 -1.21", "S 1.80 3.14 2.28", "S 1.79 3.14 -2.37", "Ga 3.48 -2.01 1.19", "S -3.45 0.00 2.28", "S -3.52 -0.01 -2.17", "Ga -3.61 -2.07 1.32", "Ga -3.61 -2.11 -1.11", "S -1.82 -3.13 2.33", "S -1.82 -3.09 -2.28"], "top_of_the_path": ["In -0.82 0.47 -0.26", "Ga -1.32 0.76 3.25", "Ga -2.92 1.69 0.42", "S 0.15 -0.08 -2.51", "S -1.83 3.16 2.30", "S -1.76 3.02 -2.17", "Ga 0.04 -2.09 0.93", "Ga 0.10 -2.19 -1.56", "S 1.75 -3.00 2.17", "S 1.92 -3.21 -2.49", "Ga 1.83 1.01 0.93", "Ga 1.95 1.01 -1.56", "S 3.48 -0.01 2.17", "S 3.74 -0.06 -2.48", "Ga -0.02 4.14 1.18", "Ga -0.04 4.12 -1.26", "S 1.74 2.97 2.18", "S 1.80 3.14 -2.40", "Ga 3.58 -2.07 1.09", "S -3.65 0.00 2.30", "S -3.49 0.01 -2.17", "Ga -3.59 -2.05 1.18", "Ga -3.58 -2.03 -1.26", "S -1.70 -2.99 2.18", "S -1.82 -3.13 -2.40"]}, "run_times": ["relaxation with r²SCAN+rVV10 in our DFT code (4 atoms): 8 s on 8 vCPUs (AMD EPYC).", "starting structures, relaxed by the learned potential PET-MAD-S 1.6 (63 atoms): 28 s on 4 vCPUs (AMD EPYC).", "r²SCAN+rVV10 relaxations in our DFT code, with searches for lower electronic states, 32 runs (63 to 64 atoms): 27 to 273 s each on 16 vCPUs (AMD EPYC, AMD EPYC 9755, Intel Xeon).", "a search for resting places and paths, by the learned potential PET-MAD-S 1.6 (64 atoms): 2,153 s on 8 vCPUs (AMD EPYC).", "r²SCAN+rVV10 climbing elastic band in our DFT code, with a search for lower electronic states at its top, 7 runs (64 atoms): 430 to 1,825 s each on 16 vCPUs (AMD EPYC, Intel Xeon).", "single points in our DFT code, with searches for lower electronic states, by r²SCAN+rVV10, rev-vdW-DF2, RPBE, 6 runs (1 to 64 atoms): 186 to 692 s each on 16 vCPUs (AMD EPYC, AMD EPYC 9755, Intel Xeon).", "HSE06+rVV10 single point in our DFT code, started from r²SCAN+rVV10's, with searches for lower electronic states, 3 runs (64 atoms): 23 to 39 s each on one H100.", "single points in our DFT code, with searches for lower electronic states, by r²SCAN+rVV10 (63 atoms): 94 s on 16 vCPUs (AMD EPYC).", "HSE06+rVV10 single point in our DFT code, started from r²SCAN+rVV10's, with searches for lower electronic states, 2 runs (1 to 63 atoms): 15 to 35 s each on one H200.", "r²SCAN+rVV10 relaxation of the solid metal in our DFT code (1 atoms): 25 s on 8 vCPUs (AMD EPYC)."]}